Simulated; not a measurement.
{"formula": "Ba2MgIn4Sn3", "space_group": "P-4m2", "property": "plasma frequency and Fermi velocity", "method": {"name": "r²SCAN", "program": "The DFT code and BoltzTraP2 26.3.1", "known_error": "In our tests on 28 metals, its plasma frequencies missed the measured ones by 13% in the median and were mostly too high, most of all in the magnets Fe and FeSn, at 1.7 and 2.6 times the measured."}, "notes": ["BoltzTraP2 interpolated the bands from 455 irreducible k-points. The sums over the Fermi surface are at 300 K, without spin–orbit coupling. The plasma frequency is Drude's, unscreened. All electrons are taken to have one mean free path λ, which isn't calculated. Correlations that make electrons heavier are left out.", "The remaining notes are on the crystal's structure and ground state.", "r²SCAN puts grey tin, the reference for Sn, about 0.1 eV per atom too far below white tin, the metal (against the real difference in Mehl et al., arXiv:2010.07168). So a metal's formation energy can be about 0.1 eV too high for each Sn atom, as our fit to measured intermetallics also finds, with a wide scatter. That changes its energy above the hull only where elemental Sn is a competing phase."], "values": {"plasma_frequency_eV": 4.12, "rms_fermi_velocity_1e5_m_per_s": 7.93, "resistivity_times_mean_free_path_1e-16_ohm_m2": 24.7, "lowest_plasma_frequency_eV": 1.23, "highest_plasma_frequency_eV": 4.97, "resistivity_times_mean_free_path_along_best_axis_1e-16_ohm_m2": 17.3, "resistivity_times_mean_free_path_along_worst_axis_1e-16_ohm_m2": 173}, "structure": {"cell": {"a": 5.192, "c": 11.564}, "sites": [["Ba", "2g", 0, 0.5, 0.2469], ["Mg", "1a", 0, 0, 0], ["In", "1c", 0.5, 0.5, 0.5], ["In", "1d", 0, 0, 0.5], ["In", "2g", 0, 0.5, 0.8746], ["Sn", "1b", 0.5, 0.5, 0], ["Sn", "2g", 0, 0.5, 0.6268]], "relaxed_in": "r²SCAN", "starting_structure": "a calculated one from the Alexandria database"}, "ground_state": {"method": "r²SCAN", "program": "dft", "energy_above_hull_meV_per_atom": 78, "magnetic_order": "none"}, "notes_on_the_results": {"notes": ["The plasma frequency is 4.97 eV in the ab plane and 1.23 along c, with a root mean square of 4.12. On their own k-mesh, these sums have 0.32 states per eV and atom at the Fermi level.", "The resistivity times λ is 17.3 × 10⁻¹⁶ Ω m² in the ab plane and 173 along c, with a harmonic mean of 24.7."]}, "run_times": {"this_property": ["r²SCAN single point with band energies (10 atoms, 144 k-points, bands at 40 k-points): 24 s on 4 vCPUs (AMD EPYC).", "r²SCAN single point with band energies, 6 runs (10 atoms, 144 k-points): from 14 s (bands at 75 k-points) to 46 s (bands at 320 k-points) on 16 vCPUs (AMD EPYC), summing to 3.5 min.", "BoltzTraP2, band interpolation and Boltzmann transport, 4 runs (10 atoms, 5 bands): from 4 s (40 irreducible k-points) to 7 s (455 irreducible k-points) on 4 vCPUs (AMD EPYC), summing to 20 s.", "Together these used 59 vCPU-minutes."]}}